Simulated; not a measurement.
{"formula": "KCoFe2Br8", "space_group": "P1", "property": "electric field gradients and quadrupole couplings", "method": {"name": "r²SCAN+U+rVV10 (U = 2.3 eV on Co and 2.5 eV on Fe)", "program": "dft", "known_error": "In our tests on 74 crystals, none a known magnet or with a U, 83 quadrupole couplings lay typically 10% from the measured ones, but small ones can be far off, and in four salts with nearly degenerate d orbitals Fe's Mössbauer splittings were mostly 1.6 to 3 times too large."}, "notes": ["The gradients are for atoms at rest. Vzz is the tensor's principal value of largest size. A coupling is the size of eQVzz/h, for the isotope's tabulated quadrupole moment Q (Stone, IAEA, INDC(NDS)-0833, 2021). A site's number counts its element's sites in the structure's order.", "The gradients are those of the magnetic state, whose order, uneven filling of the orbitals or slight distortion can give a site a gradient or an asymmetry that the structure's symmetry forbids. Where it makes a site's atoms differ, the largest is given. An NQR line leaves out the hyperfine field of that order, which would split it.", "The remaining notes are on the crystal's structure and ground state.", "In our tests on five chlorides and bromides, the gap in r²SCAN with a U was up to 1.5 eV too narrow.", "r²SCAN+U+rVV10 can choose the wrong magnetic order, or give one to a crystal that really has none.", "With a U, an order of the d orbitals can distort a crystal far more than it really does."], "caution": "Some of these results are doubtful; see the notes after them.", "values": {"sites": {"K": {"Vzz_1e21_V_per_m2": -1.37, "asymmetry": 0.3, "isotope": "39K", "quadrupole_coupling_size_MHz": 1.99, "highest_NQR_line_MHz": 1.01}, "Co": {"Vzz_1e21_V_per_m2": 7.73, "asymmetry": 0.13, "isotope": "59Co", "quadrupole_coupling_size_MHz": 78.5, "highest_NQR_line_MHz": 16.8}, "Fe1": {"Vzz_1e21_V_per_m2": -2.54, "asymmetry": 0.15}, "Fe2": {"Vzz_1e21_V_per_m2": 16.0, "asymmetry": 0.36}, "Br1": {"Vzz_1e21_V_per_m2": 20.2, "asymmetry": 0.75, "Vzz_axis": "at 31° to its shortest bond (to Fe)", "isotope": "79Br", "quadrupole_coupling_size_MHz": 151, "highest_NQR_line_MHz": 82.1}, "Br2": {"Vzz_1e21_V_per_m2": 24.7, "asymmetry": 0.61, "Vzz_axis": "at 18° to its shortest bond (to Fe)", "isotope": "79Br", "quadrupole_coupling_size_MHz": 184, "highest_NQR_line_MHz": 97.8}, "Br3": {"Vzz_1e21_V_per_m2": 24.2, "asymmetry": 0.42, "Vzz_axis": "at 14° to its shortest bond (to Fe)", "isotope": "79Br", "quadrupole_coupling_size_MHz": 180, "highest_NQR_line_MHz": 92.8}, "Br4": {"Vzz_1e21_V_per_m2": 21.9, "asymmetry": 0.08, "Vzz_axis": "towards a neighbouring Fe", "isotope": "79Br", "quadrupole_coupling_size_MHz": 164, "highest_NQR_line_MHz": 82.0}, "Br5": {"Vzz_1e21_V_per_m2": 18.6, "asymmetry": 0.19, "Vzz_axis": "towards a neighbouring Fe", "isotope": "79Br", "quadrupole_coupling_size_MHz": 139, "highest_NQR_line_MHz": 70.0}, "Br6": {"Vzz_1e21_V_per_m2": 21.1, "asymmetry": 0.59, "Vzz_axis": "at 32° to its shortest bond (to Fe)", "isotope": "79Br", "quadrupole_coupling_size_MHz": 157, "highest_NQR_line_MHz": 83.0}, "Br7": {"Vzz_1e21_V_per_m2": -20.6, "asymmetry": 0.87, "Vzz_axis": "at 89° to its shortest bond (to Fe)", "isotope": "79Br", "quadrupole_coupling_size_MHz": 154, "highest_NQR_line_MHz": 86.2}, "Br8": {"Vzz_1e21_V_per_m2": 23.7, "asymmetry": 0.51, "Vzz_axis": "at 15° to its shortest bond (to Fe)", "isotope": "79Br", "quadrupole_coupling_size_MHz": 177, "highest_NQR_line_MHz": 92.3}}}, "structure": {"cell": {"a": 6.424, "b": 6.482, "c": 9.311, "alpha": 84.05, "beta": 84.71, "gamma": 70.3}, "sites": [["K", "1a", 0, 0, 0], ["Co", "1a", 0.9634, 0.0342, 0.5175], ["Fe", "1a", 0.3575, 0.4299, 0.2954], ["Fe", "1a", 0.6001, 0.6679, 0.7268], ["Br", "1a", 0.1886, 0.7559, 0.7085], ["Br", "1a", 0.215, 0.2791, 0.5077], ["Br", "1a", 0.2449, 0.819, 0.3056], ["Br", "1a", 0.2581, 0.3673, 0.0744], ["Br", "1a", 0.6271, 0.7594, 0.9657], ["Br", "1a", 0.717, 0.2574, 0.7175], ["Br", "1a", 0.7311, 0.8009, 0.4912], ["Br", "1a", 0.7518, 0.3053, 0.2958]], "relaxed_in": "r²SCAN+U+rVV10 (U = 2.3 eV on Co and 2.5 eV on Fe)", "starting_structure": "a calculated one from the Alexandria database"}, "ground_state": {"method": "r²SCAN+U+rVV10", "program": "dft", "energy_above_hull_meV_per_atom": 79, "magnetic_order": "ferrimagnetic"}, "notes_on_the_results": {"notes": ["By Löwdin's projections, Br2's p orbital along the axis of Vzz holds 1.70 electrons, and the two across it 1.88 each on average; Br3's p orbital along the axis of Vzz holds 1.72 electrons, and the two across it 1.89 each on average; Br8's p orbital along the axis of Vzz holds 1.72 electrons, and the two across it 1.89 each on average. These counts move charge from anions to cations, so they compare only between sites with like neighbours, and to about 0.03 electron. In our tests an imbalance of under 0.2 electron followed the gradient poorly.", "Where the asymmetry is near 1, Vzz's sign and axis say little.", "The remaining notes are on the crystal's structure and ground state.", "The crystal's relaxation began in space group C2/m with 12 atoms in the primitive cell, and didn't keep that symmetry.", "The electrons with a U may settle in several states, and this is the lowest that a search found in this cell."]}, "run_times": {"this_property": ["r²SCAN+U+rVV10 single point with electric field gradients (12 atoms, 120 k-points, spin-polarised): 87 s on 16 vCPUs (Intel Xeon).", "r²SCAN+U+rVV10 single point (12 atoms, 120 k-points, spin-polarised): 3.1 min on 16 vCPUs (Intel Xeon).", "Together these used 73 vCPU-minutes."]}}